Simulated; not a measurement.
{"formula": "Hf4Co2AsP", "space_group": "Pm", "property": "orbital make-up of the electronic states", "method": {"name": "r²SCAN, with Löwdin's projections of the states", "program": "our DFT code", "known_error": "In our tests on 61 crystals, our DFT code and VASP agreed within 0.05 eV on a centre and 1 point on a share nine times in ten, but another choice of orbitals often changes a share by 10 to 60% of itself, and typically moves a centre by 0.1 eV, or by 0.3 for an early metal's d and 0.7 for a metal's p."}, "notes": ["Our DFT code projects the states on free atoms' orbitals, made orthogonal by Löwdin's method, and our own script averages over energy, so counts and shares are approximate.", "A shell's centre is the mean energy of the middle 80% of its filled states, over all its element's atoms, and its marks are the means around their 10% and 90% points. Its count includes its share of the bonds, so a formally empty shell has one too.", "Energies are from the Fermi level, and states are counted down to −12 eV, or −17 for Hf 5d, As 4s, As 4p and P 3p. A shell may have gaps between its marks, so its centre is a mean and needn't be a level. Weight in a distant band can pull a mark far out, and the centre too.", "Densities of states are of both spins, and are converged to about 5%, except beside narrow peaks and in dips. Those at the Fermi level are averaged over about 0.1 eV, so beside a steep edge they take in its tail.", "The rest of the states lies in shells that aren't named, such as most elements' outer s, or in no orbital, as between the atoms. Most metals' empty p shells aren't projected on, so their neighbours' counts and shares take in part of that weight.", "These states are calculated without spin–orbit coupling, which would split Hf 5d.", "The remaining notes are on the crystal's structure and ground state.", "r²SCAN puts the magnetic metals Cr, Fe and Co too low in energy beside many of their compounds, so one that has been made can seem unstable, most of all where that element is among its competing phases."], "structure": {"cell": {"a": 5.214, "b": 3.609, "c": 7.436, "beta": 109.07}, "sites": [["Hf", "1a", 0, 0, 0], ["Hf", "1a", 0.4716, 0, 0.486], ["Hf", "1b", 0.0773, 0.5, 0.6556], ["Hf", "1b", 0.534, 0.5, 0.1209], ["Co", "1a", 0.4139, 0, 0.8519], ["Co", "1b", 0.1444, 0.5, 0.272], ["As", "1a", 0.9032, 0, 0.3558], ["P", "1b", 0.637, 0.5, 0.7756]], "relaxed_in": "r²SCAN", "starting_structure": "a calculated one from the Open Quantum Materials Database"}, "values": {"filled_shells": {"Hf 5d": {"electrons_per_atom": 3.1, "centre_eV": -2.38, "lower_mark_eV": -6.5, "upper_mark_eV": -0.4}, "Co 3d": {"electrons_per_atom": 7.9, "centre_eV": -1.84, "lower_mark_eV": -3.4, "upper_mark_eV": -0.7}, "As 4s": {"electrons_per_atom": 1.5, "centre_eV": -12.29, "lower_mark_eV": -12.9, "upper_mark_eV": -7.8}, "As 4p": {"electrons_per_atom": 3.8, "centre_eV": -4.41, "lower_mark_eV": -6.3, "upper_mark_eV": -1.4}, "P 3p": {"electrons_per_atom": 3.8, "centre_eV": -4.53, "lower_mark_eV": -6.3, "upper_mark_eV": -1.4}}, "states_at_the_fermi_level_per_eV_per_atom": 0.57, "mean_states_per_eV_per_atom_in_ranges_from_the_fermi_level": {"−1.5 to 0 eV": 0.92, "−0.3 to 0 eV": 0.75, "0 to 0.3 eV": 0.51, "0 to 1.5 eV": 0.54}, "shares_at_the_fermi_level_percent": {"Hf 5d": 53, "Co 3d": 31, "As 4p": 4, "P 3p": 3, "the rest": 10}, "states_at_the_fermi_level_per_eV_per_atom_of_its_element": {"Hf 5d": 0.6, "Co 3d": 0.7, "As 4s": 0.01, "As 4p": 0.16, "P 3p": 0.14}}, "ground_state": {"method": "r²SCAN", "program": "our DFT code", "energy_above_hull_meV_per_atom": 47, "magnetic_order": "none"}, "notes_on_the_results": {"notes": ["Within 1.5 eV of the Fermi level the density of states, per eV and atom and averaged over about 0.1 eV, is highest (1.37) at the lower end of that range. Within 1.5 eV of the Fermi level it is lowest (0.41) at +1.45 eV."]}, "run_times": {"this_property": ["Our DFT code, r²SCAN single point with density of states (8 atoms, 350 k-points, 2,340-point k-mesh for the density of states): 79 s on 16 vCPUs (AMD EPYC)."]}}